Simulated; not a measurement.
{"formula": "NaClO3", "space_group": "P2_13", "property": "piezoelectric response", "method": {"name": "r²SCAN, from the Berry phases and stresses of strained cells, the Born charges and the vibrations at Γ, at 0 K", "program": "dft", "known_error": "In our tests of r²SCAN on three crystals like wurtzite, d₃₃ was 2 to 20% from the measured one, and a soft crystal's coefficients, or those whose electrons' and atoms' parts largely cancel, can be much further off."}, "notes": ["The coefficients are the independent ones of one domain, in Voigt's notation, with x along a and y in the plane of a and b. e is for a held strain, and d for a free crystal. Both change sign in the inverted crystal.", "The remaining notes are on the crystal's structure and ground state.", "The gap in r²SCAN is typically 20 to 30% too narrow, by our tests."], "caution": "Some of these results are doubtful; see the notes after them.", "values": {"largest_longitudinal_e_C_per_m2": 0.01, "largest_longitudinal_d_pC_per_N": 0.2, "largest_shear_d_pC_per_N": 0.4, "size_of_hydrostatic_d_pC_per_N": 0.0, "largest_longitudinal_g_mV_m_per_N": 5.0, "largest_thickness_coupling_k2_percent": 0.0, "largest_shear_thickness_coupling_k2_percent": 0.0, "largest_clamped_film_e31f_C_per_m2": 0.01, "largest_harvesting_figure_GPa": 0.0, "e_C_per_m2": {"e14": -0.01}, "d_pC_per_N": {"d14": -0.4}, "elastic_constants_GPa": {"C11": 58.6, "C12": 16.5, "C44": 12.8}}, "measured": ["Measured: C11 49.9 GPa (single crystal, 293 K, ultrasonic).", "Measured: C11 61.5 GPa (77 K, ultrasonic pulse superposition).", "Measured: C12 14.7 GPa (cubic).", "Measured: C12 21.6 GPa (77 K, ultrasonic pulse superposition).", "Measured: C44 12 GPa (single crystal, diffuse X-ray scattering).", "Measured: C44 11.56 GPa (single crystal).", "Measured: C44 11.8 GPa (cubic, single crystal).", "Measured: piezoelectric coefficient d14 2.03 pC/N (single crystal).", "Measured: piezoelectric coefficient d14 2 pC/N (opposite sign convention or handedness)."], "structure": {"cell": {"a": 6.538}, "sites": [["Na", "4a", 0.0693, 0.0693, 0.0693], ["Cl", "4a", 0.4152, 0.4152, 0.4152], ["O", "12b", 0.0008, 0.1994, 0.4064]], "relaxed_in": "r²SCAN", "starting_structure": "a measured one from the Crystallography Open Database"}, "ground_state": {"method": "r²SCAN", "program": "dft", "energy_above_hull_meV_per_atom": 121, "magnetic_order": "none"}, "notes_on_the_results": {"notes": ["The longitudinal e is largest in size along [111], at −0.01 C/m². Of that, +0.24 comes from the electrons with the atoms held, and −0.25 from the atoms' shifts, to which the vibration at 970 cm⁻¹ (61% O and 39% Cl, by kinetic energy) gives −0.14.", "A plate's most nearly longitudinal thickness vibration has a coupling k² of under 0.1%, however the plate is cut. A shear thickness vibration's k² is under 0.1% in any cut.", "In a film that its substrate holds in the plane, the transverse coefficient e₃₁,f, which is the charge on its faces for a stretch in the plane, is up to 0.01 C/m² in size, with the film's normal along (x, y, z) = (0.41, 0.41, 0.82). The harvesting figure e₃₁,f²/ε is under 0.1 GPa.", "In size, the largest longitudinal d is 0.2 pC/N, along [111]. The largest voltage coefficient g of a plate with electrodes on its faces, which is d over the free crystal's permittivity, both along its normal, is 5.0 mV m/N, along [111]. The largest shear coefficient of any cut is 0.4 pC/N in size, with the field along [001], and the shear in the plane normal to the field. The crystal isn't polar, so an equal pressure on all sides gives no polarisation.", "No total e here reaches 0.1 C/m², and two programs' values can differ by 0.02 C/m², so e and the figures that follow from it are rough."]}, "run_times": {"this_property": ["r²SCAN DFPT Γ-point phonons, permittivity and Born charges with their ground state (20 atoms, 32 k-points): 1.8 min on 16 vCPUs (AMD EPYC).", "r²SCAN single point with Berry-phase polarisation, 3 runs (20 atoms, 4×4×4 k-mesh): 15 to 35 s each on 4 vCPUs (Intel Xeon), summing to 84 s.", "Together these used 34 vCPU-minutes."]}}